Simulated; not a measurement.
{"material": "amorphous SiO₂/largely crystalline HfO₂ with an oxide layer of 75% Ge and 25% Pm", "family": "dipole layers between amorphous silica and largely crystalline hafnia", "design": {"dopant": "Ge", "codopant": "Pm", "share": 25}, "added_cations_1e14_per_cm2": {"Ge": 5.44, "Pm": 1.81}, "method": "Learned potentials made this structure. NEP89 quenched the two films, and PET-MAD relaxed them, and then, with every mass set to 25 u, melted the middle of the stack at 5000 K, held it at 3200 K for 4.5 ps, cooled it to 1400 K in 9 ps and then to 100 K, and relaxed it. r²SCAN in our DFT code at 500 eV (PAW, Γ point, dipole correction) then relaxed it for up to 12 steps, towards 0.12 eV/Å. Atoms tagged 0 stayed where the potentials put them, and those tagged 2 moved as one body. The undoped stacks' and crystalline oxides' values were calculated beforehand in our DFT code, with the same PAW files. A threshold shift is the vacuum step of a blank, which is the same stack with a layer of HfO₂, less this stack's. The learned potential is poor for open 4f shells, so it melted La in place of Pm, and only the DFT relaxation tells the two apart. There Pm is trivalent, with its 4f electrons held in the core, so their levels are left out of the gap.", "check_against_measurements": "This method missed its check: for six elements, differences between mean shifts were 0.32 V off, where 0.25 was allowed and predicting no change gives 0.44. That supports a large change's direction, and not its size. The other quantities are unchecked. No measured shift was compared for Ge. No measured shift was compared for Pm.", "limits": "There is no silicon channel, gate metal or fixed charge, and the layer was put at the interface by hand. The potentials have no explicit long-range electrostatics. PET-MAD's energies favour large dipoles more than r²SCAN's do, so it probably exaggerates differences between layers. The slab's free faces can set its gap. The melt's height is fixed by an assumed volume for each oxide, which the added thickness mostly repeats.", "note": "This is one small glass. Its step scatters from glass to glass by 0.6 to 1.2 V, depending on the layer, so only the mean of many is a prediction. A state's shares are as our DFT code divides it among the atoms, and another division would give other shares.", "caution": "Some of these results are doubtful; see the notes after them.", "zero_of_the_shifts": "The blank only adds HfO₂ to HfO₂, which should shift nothing, yet its vacuum step lies 0.26 ± 0.05 V from that of the stack with no layer, for an unknown cause. So the zero of these shifts is unsure by about that much, and those from the blank were mostly more negative than the measured ones. This layer's mean shift is negative from the blank and positive from the stack with no layer, so the calculation doesn't show which way it moves a threshold.", "threshold_shift_of_all_cells_V": {"mean": -0.128, "standard_error": 0.075, "cells": 126, "mean_from_the_stack_with_no_layer": 0.147}, "r2SCAN": {"vacuum_step_hafnia_less_silica_eV": -0.544, "slab_gap_eV": 3.517, "highest_filled_state_shares": {"O": 0.95, "Si": 0.01, "Hf": 0.03, "Ge": 0.01, "Pm": 0.0}, "lowest_empty_state_shares": {"O": 0.61, "Si": 0.03, "Hf": 0.02, "Ge": 0.31, "Pm": 0.03}, "threshold_shift_V": -0.23, "largest_force_left_eV_per_angstrom": 0.118, "dopants": {"Ge": {"effective_coordination_number": 4.12, "oxygen_bond_angstrom": 1.763, "share_of_its_oxygens_on_Si": 0.21, "share_of_its_oxygens_on_Hf": 0.53}, "Pm": {"effective_coordination_number": 4.43, "oxygen_bond_angstrom": 2.284, "share_of_its_oxygens_on_Si": 0.27, "share_of_its_oxygens_on_Hf": 0.55}}, "Si_O_Si_bridges": 44, "oxygens_on_one_Si": 8, "O_O_bonds": 0}, "structure_from_the_learned_potentials": {"cell_angstrom": [10.5, 10.5, 29.0], "elements": "O O O O O O Si O O O O Si O Si O O O O O O Si Si O O O Si O O Si Si O O Si O O O Si Si O O O Si O Si O Si O O O O O Si Si Si O O Si Si O Si O Si O Si O O O Si O O O Si O O O Hf O O O Hf Hf Hf O O O Hf Hf O O O O O O O O O O O Hf O O Hf O Hf O Hf O O Hf Hf O O Hf O O Hf Hf Hf O O O O O Hf Hf Hf O O O O O O Hf O O O Hf Hf O O Hf Hf O O Ge O Ge Pm O O Ge O O O O O Ge Ge O Ge Pm O O O O O O", "tags": "10001101011011010100010001101011110100110100101110011000110110110010001012112222121121221212222111111221211221212112211222212111121221121112221211111111111111111111111", "positions_angstrom": [[10.342, 5.132, 12.228], [0.661, 9.747, 8.031], [6.392, 0.08, 5.766], [7.056, 6.276, 7.656], [9.071, 1.046, 11.605], [6.547, 4.402, 9.453], [3.548, 4.322, 8.278], [0.685, 0.324, 12.928], [1.014, 5.761, 5.408], [2.301, 8.65, 10.02], [6.033, 1.275, 18.423], [2.032, 4.522, 5.707], [3.813, 6.86, 11.399], [6.435, 9.323, 9.79], [0.21, 8.219, 5.913], [8.568, 2.046, 9.299], [8.786, 9.761, 6.756], [3.554, 5.407, 9.432], [6.623, 9.384, 8.18], [3.448, 2.837, 8.925], [7.683, 5.137, 8.586], [5.672, 6.667, 16.508], [4.848, 4.446, 7.308], [6.923, 8.059, 5.83], [3.56, 4.6, 5.055], [10.343, 5.942, 9.329], [4.859, 4.312, 11.479], [0.083, 6.417, 7.819], [1.677, 9.969, 9.282], [8.781, 2.547, 7.78], [7.259, 8.038, 10.331], [2.337, 4.68, 11.703], [3.61, 8.399, 10.946], [3.26, 9.042, 12.469], [0.452, 0.403, 5.652], [0.665, 2.649, 11.65], [10.4, 6.648, 6.209], [6.131, 1.59, 6.333], [0.566, 4.533, 9.75], [8.817, 7.347, 12.313], [1.228, 3.154, 5.258], [0.843, 4.204, 11.332], [7.602, 1.926, 6.892], [0.953, 1.858, 6.219], [0.267, 7.018, 10.478], [5.069, 4.354, 5.702], [8.761, 5.767, 9.599], [4.883, 9.098, 10.274], [7.097, 2.824, 11.394], [2.431, 1.623, 6.828], [10.278, 2.245, 7.273], [0.182, 1.11, 11.606], [7.848, 1.556, 10.671], [3.51, 1.493, 8.021], [5.62, 2.829, 5.381], [5.017, 1.381, 7.487], [7.283, 7.259, 11.793], [6.428, 4.282, 11.073], [8.871, 6.285, 5.723], [3.659, 5.292, 11.039], [0.854, 0.366, 10.344], [7.275, 6.494, 6.064], [7.024, 5.633, 11.719], [10.252, 6.752, 12.006], [2.263, 4.556, 7.319], [8.531, 4.134, 7.648], [6.869, 0.282, 10.417], [10.399, 9.663, 6.585], [6.222, 5.468, 5.309], [3.064, 0.186, 8.83], [0.71, 7.522, 13.058], [7.186, 9.444, 6.645], [9.54, 6.509, 18.101], [4.109, 10.238, 23.933], [5.497, 7.044, 18.112], [9.407, 7.852, 19.691], [9.345, 2.591, 21.931], [7.605, 7.798, 23.887], [7.611, 10.24, 23.935], [5.856, 3.839, 23.515], [5.816, 2.852, 19.831], [7.608, 1.18, 22.41], [7.513, 9.278, 19.474], [7.361, 2.968, 16.532], [4.107, 2.545, 23.882], [0.587, 0.065, 18.736], [4.111, 6.425, 22.409], [9.358, 0.061, 22.121], [4.081, 3.971, 20.187], [4.106, 4.988, 23.941], [4.266, 5.676, 16.498], [2.351, 2.585, 21.93], [0.611, 4.985, 23.945], [9.353, 7.839, 21.93], [5.86, 0.062, 22.118], [7.577, 1.394, 20.337], [7.219, 0.507, 14.597], [8.67, 8.543, 15.118], [2.375, 2.777, 19.809], [7.625, 6.838, 20.252], [4.069, 1.454, 20.135], [5.861, 9.09, 23.507], [5.854, 2.588, 21.927], [4.04, 5.377, 18.701], [7.606, 4.99, 23.945], [9.449, 2.796, 19.816], [4.172, 6.73, 20.296], [0.601, 2.543, 23.886], [9.355, 3.84, 23.52], [5.934, 7.98, 19.84], [5.86, 5.309, 22.125], [7.704, 3.808, 19.686], [7.608, 6.428, 22.415], [4.316, 9.257, 19.587], [1.808, 9.223, 14.875], [2.362, 9.087, 23.508], [0.612, 6.422, 22.413], [7.735, 4.487, 17.658], [3.1, 6.79, 14.284], [2.367, 7.834, 21.923], [7.601, 2.547, 23.888], [4.115, 7.796, 23.881], [9.36, 5.313, 22.133], [2.461, 8.157, 19.769], [4.108, 1.176, 22.408], [0.698, 5.288, 18.566], [0.517, 6.612, 20.232], [4.852, 1.687, 14.469], [0.624, 1.414, 20.32], [0.617, 7.793, 23.88], [4.786, 10.325, 16.544], [2.36, 5.307, 22.123], [9.359, 9.092, 23.513], [2.246, 9.454, 18.132], [7.061, 5.879, 16.392], [0.609, 10.234, 23.938], [6.09, 1.482, 16.204], [3.878, 0.307, 18.221], [4.248, 2.367, 16.9], [2.356, 0.059, 22.119], [0.607, 1.175, 22.412], [2.357, 3.839, 23.515], [2.428, 4.176, 18.265], [5.861, 7.838, 21.923], [8.464, 10.187, 15.514], [2.348, 6.705, 18.44], [2.24, 8.099, 13.573], [5.35, 9.501, 14.123], [1.983, 1.601, 15.179], [9.835, 9.074, 18.034], [1.023, 0.319, 14.621], [9.703, 3.908, 18.04], [5.756, 4.315, 18.36], [3.052, 4.012, 14.671], [0.65, 3.945, 20.113], [5.48, 7.844, 15.508], [7.649, 0.404, 18.784], [2.791, 5.522, 15.489], [0.657, 9.167, 20.17], [3.515, 2.445, 15.305], [10.41, 7.754, 16.258], [7.546, 0.021, 16.997], [9.28, 1.158, 18.547], [10.145, 0.311, 15.698], [2.124, 1.42, 18.289], [6.282, 8.05, 12.722], [1.232, 5.724, 16.225]]}, "structure_after_r2SCAN": {"cell_angstrom": [10.5, 10.5, 29.0], "elements": "O O O O O O Si O O O O Si O Si O O O O O O Si Si O O O Si O O Si Si O O Si O O O Si Si O O O Si O Si O Si O O O O O Si Si Si O O Si Si O Si O Si O Si O O O Si O O O Si O O O Hf O O O Hf Hf Hf O O O Hf Hf O O O O O O O O O O O Hf O O Hf O Hf O Hf O O Hf Hf O O Hf O O Hf Hf Hf O O O O O Hf Hf Hf O O O O O O Hf O O O Hf Hf O O Hf Hf O O Ge O Ge Pm O O Ge O O O O O Ge Ge O Ge Pm O O O O O O", "tags": "10001101011011010100010001101011110100110100101110011000110110110010001012112222121121221212222111111221211221212112211222212111121221121112221211111111111111111111111", "positions_angstrom": [[10.397, 5.21, 12.227], [0.661, 9.747, 8.031], [6.392, 0.08, 5.766], [7.056, 6.276, 7.656], [9.141, 1.107, 11.648], [6.552, 4.446, 9.485], [3.548, 4.322, 8.278], [0.871, 0.406, 12.912], [1.014, 5.761, 5.408], [2.333, 8.726, 10.115], [6.456, 1.328, 18.454], [2.032, 4.522, 5.707], [3.875, 6.92, 11.373], [6.491, 9.368, 9.805], [0.21, 8.219, 5.913], [8.61, 2.081, 9.312], [8.786, 9.761, 6.756], [3.59, 5.409, 9.43], [6.623, 9.384, 8.18], [3.448, 2.837, 8.925], [7.683, 5.137, 8.586], [6.058, 6.732, 16.534], [4.848, 4.446, 7.308], [6.923, 8.059, 5.83], [3.56, 4.6, 5.055], [10.345, 5.967, 9.335], [4.914, 4.375, 11.509], [0.083, 6.417, 7.819], [1.677, 9.986, 9.3], [8.781, 2.547, 7.78], [7.317, 8.084, 10.338], [2.391, 4.745, 11.716], [3.686, 8.48, 10.99], [3.426, 9.08, 12.546], [0.452, 0.403, 5.652], [0.716, 2.716, 11.644], [10.4, 6.648, 6.209], [6.131, 1.59, 6.333], [0.613, 4.589, 9.761], [8.896, 7.436, 12.332], [1.228, 3.154, 5.258], [0.896, 4.272, 11.344], [7.602, 1.926, 6.892], [0.953, 1.858, 6.219], [0.258, 7.085, 10.439], [5.069, 4.354, 5.702], [8.769, 5.76, 9.593], [4.934, 9.18, 10.277], [7.173, 2.89, 11.415], [2.431, 1.623, 6.828], [10.278, 2.245, 7.273], [0.257, 1.17, 11.622], [7.918, 1.606, 10.703], [3.51, 1.493, 8.021], [5.62, 2.829, 5.381], [5.017, 1.381, 7.487], [7.348, 7.352, 11.832], [6.487, 4.354, 11.113], [8.871, 6.285, 5.723], [3.715, 5.346, 11.042], [0.85, 0.424, 10.321], [7.275, 6.494, 6.064], [7.069, 5.72, 11.752], [10.322, 6.831, 11.997], [2.263, 4.556, 7.319], [8.531, 4.134, 7.648], [6.954, 0.326, 10.41], [10.399, 9.663, 6.585], [6.222, 5.468, 5.309], [3.064, 0.186, 8.83], [0.891, 7.568, 12.959], [7.186, 9.444, 6.645], [9.974, 6.587, 18.158], [4.565, 10.331, 23.988], [5.91, 7.106, 18.143], [9.85, 7.924, 19.751], [9.802, 2.684, 21.986], [8.062, 7.891, 23.942], [8.067, 10.334, 23.991], [6.313, 3.932, 23.57], [6.249, 2.918, 19.882], [8.064, 1.274, 22.465], [7.96, 9.348, 19.518], [7.764, 2.989, 16.555], [4.563, 2.638, 23.938], [1.04, 0.132, 18.828], [4.568, 6.518, 22.464], [9.814, 0.154, 22.177], [4.521, 4.049, 20.244], [4.562, 5.081, 23.996], [4.645, 5.738, 16.524], [2.808, 2.678, 21.985], [1.068, 5.078, 24.0], [9.81, 7.932, 21.985], [6.316, 0.155, 22.173], [8.006, 1.47, 20.377], [7.443, 0.351, 14.633], [9.134, 8.489, 15.201], [2.814, 2.857, 19.865], [8.077, 6.917, 20.305], [4.521, 1.531, 20.182], [6.317, 9.183, 23.563], [6.31, 2.682, 21.982], [4.475, 5.443, 18.753], [8.063, 5.083, 24.0], [9.882, 2.872, 19.857], [4.635, 6.804, 20.35], [1.058, 2.636, 23.941], [9.812, 3.933, 23.575], [6.382, 8.039, 19.888], [6.316, 5.402, 22.18], [8.13, 3.878, 19.714], [8.064, 6.521, 22.47], [4.773, 9.325, 19.645], [1.902, 9.189, 14.886], [2.818, 9.18, 23.563], [1.068, 6.515, 22.468], [8.134, 4.516, 17.669], [3.322, 6.804, 14.296], [2.824, 7.927, 21.978], [8.057, 2.64, 23.943], [4.572, 7.889, 23.936], [9.816, 5.406, 22.188], [2.913, 8.219, 19.833], [4.564, 1.269, 22.463], [1.127, 5.352, 18.622], [0.962, 6.698, 20.28], [5.19, 1.689, 14.492], [1.067, 1.506, 20.377], [1.073, 7.886, 23.935], [5.159, 10.357, 16.574], [2.816, 5.4, 22.178], [9.815, 9.185, 23.568], [2.69, 9.508, 18.208], [7.438, 5.92, 16.427], [1.066, 10.327, 23.994], [6.479, 1.507, 16.229], [4.309, 0.356, 18.283], [4.645, 2.39, 16.924], [2.812, 0.152, 22.174], [1.063, 1.268, 22.468], [2.814, 3.932, 23.57], [2.866, 4.242, 18.313], [6.317, 7.931, 21.978], [8.761, 10.113, 15.533], [2.795, 6.772, 18.513], [2.399, 8.073, 13.592], [5.512, 9.58, 14.246], [2.394, 1.461, 15.191], [10.308, 9.15, 18.084], [1.241, 0.354, 14.603], [10.121, 3.977, 18.09], [6.172, 4.352, 18.39], [3.319, 4.01, 14.791], [1.084, 4.023, 20.159], [5.844, 7.898, 15.528], [8.078, 0.474, 18.819], [3.145, 5.561, 15.565], [1.105, 9.25, 20.254], [3.855, 2.434, 15.354], [10.816, 7.803, 16.407], [7.937, 0.06, 17.035], [9.719, 1.209, 18.605], [10.342, 0.47, 15.616], [2.565, 1.483, 18.359], [6.36, 8.202, 12.722], [1.606, 5.819, 16.326]]}, "notes_on_the_results": {"known_limit": "Where our DFT code holds a lanthanide's 4f shell in the core, it uses pslibrary's PAW files with an added f projector. That projector was set by agreement with VASP, so a repeat in VASP isn't wholly independent. "}, "run_times": ["melt and quench of 2 cells with the learned potential PET-MAD, 64 runs (167 atoms): 2,065 to 4,726 s each on 4 vCPUs (AMD EPYC, Intel Xeon).", "r²SCAN relaxation in our DFT code, 127 runs (167 atoms): 105 to 1,175 s each on 16 vCPUs (AMD EPYC, Intel Xeon).", "HSE06 single point in our DFT code, 4 runs (167 atoms): 451 to 855 s each on 16 vCPUs (AMD EPYC)."]}